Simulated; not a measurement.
{"formula": "KAgF3", "space_group": "Pnma", "property": "Bader charges", "method": {"name": "r²SCAN, with Bader's analysis of the density", "program": "our DFT code", "known_error": "In our tests on over 100 crystals, our DFT code's and VASP's mean charges of an element differed by 0.01 e in the median, and by about 0.3 e at most, in perchlorates, where our DFT code's match a calculation with all the electrons."}, "notes": ["A Bader charge is not an oxidation state: in a salt it's usually smaller, and in an alloy it also counts how the atoms share the space.", "Our own script averages the atoms' charges, and gives any maximum of the density on a bond between two like atoms of a non-metal or metalloid to those atoms.", "The remaining notes are on the crystal's structure and ground state.", "r²SCAN can choose the wrong magnetic order, or give one to a crystal that really has none."], "caution": "The crystal's structure or ground state is in some doubt; see the notes after the results.", "structure": {"cell": {"a": 6.371, "b": 8.358, "c": 6.039}, "sites": [["K", "4c", 0.0553, 0.25, 0.5113], ["Ag", "4a", 0, 0, 0], ["F", "4c", -0.0166, 0.25, 0.067], ["F", "8d", 0.1869, 0.5347, 0.2785]], "relaxed_in": "r²SCAN", "starting_structure": "a measured one from the Crystallography Open Database"}, "values": {"mean_charges_e": {"K": 0.9, "Ag": 1.23, "F": -0.71}, "mean_basin_volumes_Å3": {"K": 19.4, "Ag": 14.9, "F": 15.4}}, "ground_state": {"method": "r²SCAN", "program": "our DFT code", "energy_above_hull_meV_per_atom": 0, "magnetic_order": "antiferromagnetic"}, "notes_on_the_results": {"notes": ["The remaining notes are on the crystal's structure and ground state.", "The crystal's relaxation moved far from the starting structure.", "Without a U, the gap in r²SCAN of a compound with moments on an open d shell can be several times too narrow."]}, "run_times": {"this_property": ["Our DFT code, r²SCAN single point with Bader charges (20 atoms, 120 k-points, spin-polarised): 41 s on 16 vCPUs (AMD EPYC)."]}}